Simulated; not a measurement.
{"formula": "C17H19N", "space_group": "P-1", "property": "refractive index and optical absorption", "method": {"name": "r²SCAN+rVV10 by independent particles, moved to HSE06's gap, without excitons, local fields, phonons or spin–orbit coupling", "program": "dft", "known_error": "In our tests on three crystals of molecules or rare-gas atoms the refractive index was 6 to 9% too high, partly because their relaxed cells are denser than the measured ones."}, "notes": ["Local fields, which are strong in a molecule or a molecular ion, would lower the index most along its bonds, and can halve the birefringence.", "The onsets rest on HSE06's gap, which is too narrow in such crystals, and leave out excitons, which lower a real edge and so take back much of that error, or reverse it. In our two tests, that gap lay 0.3 and 0.4 eV above the measured edge of absorption.", "Coordinates of k are in the reciprocal axes of the conventional cell.", "The remaining notes are on the crystal's structure and ground state.", "In a crystal of molecules, the gap in r²SCAN+rVV10 was typically 35 to 45% narrower than by G₀W₀ in our tests."], "structure": {"cell": {"a": 5.414, "b": 11.168, "c": 11.042, "alpha": 74.21, "beta": 88.77, "gamma": 81.12}, "sites": [["C", "2i", 0.0082, 0.0163, 0.3096], ["C", "2i", 0.0539, 0.9151, 0.2576], ["C", "2i", 0.1231, 0.7897, 0.0315], ["C", "2i", 0.1698, 0.1053, 0.2871], ["C", "2i", 0.1797, 0.6713, -0.0138], ["C", "2i", 0.1932, 0.4306, 0.3911], ["C", "2i", 0.1972, 0.5531, 0.0964], ["C", "2i", 0.202, 0.327, 0.4956], ["C", "2i", 0.2623, 0.9002, 0.1834], ["C", "2i", 0.3144, 0.7869, 0.1325], ["C", "2i", 0.3759, 0.0923, 0.2118], ["C", "2i", 0.3836, 0.5568, 0.1972], ["C", "2i", 0.3956, 0.4443, 0.3106], ["C", "2i", 0.3823, 0.7509, 0.5577], ["C", "2i", 0.3921, 0.6473, 0.6624], ["C", "2i", 0.4144, 0.2354, 0.5212], ["C", "2i", 0.422, 0.9902, 0.1607], ["H", "2i", 0.0633, 0.2046, 0.9276], ["H", "2i", 0.0704, 0.1548, 0.7245], ["H", "2i", 0.0138, 0.5458, 0.1396], ["H", "2i", 0.0375, 0.6715, 0.9174], ["H", "2i", 0.0282, 0.502, 0.3716], ["H", "2i", 0.0421, 0.3179, 0.5565], ["H", "2i", 0.1539, 0.9747, 0.6322], ["H", "2i", 0.1221, 0.8743, 0.9531], ["H", "2i", 0.1377, 0.1838, 0.3285], ["H", "2i", 0.2542, 0.4684, 0.0648], ["H", "2i", 0.2149, 0.8205, 0.536], ["H", "2i", 0.2321, 0.6367, 0.7231], ["H", "2i", 0.3584, 0.6711, 0.9373], ["H", "2i", 0.4234, 0.6728, 0.3078], ["H", "2i", 0.4236, 0.1538, 0.6021], ["H", "2i", 0.4135, 0.0212, 0.8954], ["H", "2i", 0.4292, 0.445, 0.8456], ["H", "2i", 0.5039, 0.1605, 0.1951], ["H", "2i", 0.4999, 0.7868, 0.0882], ["N", "2i", 0.3098, 0.6724, 0.2358]], "relaxed_in": "r²SCAN+rVV10", "starting_structure": "a measured one from the Crystallography Open Database"}, "values": {"refractive_index_at_long_wavelengths": 1.73, "electronic_permittivity": 3.0, "refractive_index_at_589_nm": 1.77, "refractive_index_at_589_nm_by_polarisation": {"at 36° from c": 1.65, "perpendicular to the ac plane": 1.79, "at 37° from a": 1.85}, "birefringence_at_long_wavelengths": 0.185, "birefringence_at_589_nm": 0.204, "abbe_number": 30, "onset_of_direct_absorption_at_1_per_μm_eV": 4.97, "onset_above_band_gap_eV": 0.24, "onset_of_direct_absorption_at_10_per_μm_eV": 5.66, "direct_absorption_at_589_nm_per_μm": 0, "efficiency_of_an_ideal_solar_cell_0.5_μm_thick_by_direct_absorption_percent": 0.0}, "ground_state": {"method": "r²SCAN+rVV10", "program": "dft", "energy_above_hull_meV_per_atom": 125, "magnetic_order": "none"}, "notes_on_the_results": {"notes": ["Every transition is moved up by 1.02 eV, which makes the least direct gap 4.92 eV, as in HSE06. The band gap in HSE06 is 4.73 eV, and without phonons nothing is absorbed between the two.", "The transition across r²SCAN+rVV10's least direct gap, at the zone-boundary point k = (0, 0.5, 0), is weak: its Kane energy 2|p|²/m is 0.04 eV, as a mean over polarisations. That is summed over the 2 transitions within about 0.03 eV of the lowest. The first transition at that point whose mean Kane energy is 1 eV or more lies 1.00 eV higher.", "The polarisations' onsets lie close together: their spread, from where one reaches 1 per μm to where all do, is 0.07 eV.", "Up to 12 eV, the mean ε₂, smoothed by 0.1 eV, has a peak of 7.2 at 6.2 eV.", "The remaining notes are on the crystal's structure and ground state.", "Its volume ends 9% smaller than in the measured structure from which it began. The calculation leaves out thermal and zero-point expansion."]}, "run_times": {"this_property": ["HSE06 single point with band energies (74 atoms, 12 k-points, bands at 5 k-points): 51 s on 32 vCPUs (Intel Xeon).", "r²SCAN+rVV10 single point with independent-particle optics (74 atoms, 36 k-points, 18-point k-mesh for the optics, 256 bands, k·p interpolation between the k-points): 93 s on 16 vCPUs (Intel Xeon).", "r²SCAN+rVV10 single point with independent-particle optics (74 atoms, 36 k-points, 1 k-point for the optics, 107 empty bands): 49 s on 16 vCPUs (Intel Xeon).", "Together these used 65 vCPU-minutes."]}}